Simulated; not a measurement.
{"formula": "Sr3W2O9", "space_group": "C2/c", "property": "surface energy and band edges", "of": {"face": "(1 1 0)", "termination": "half a plane of O, with O at 0.36 Å, W at 1.05 Å, SrO at 1.53 Å, half a plane of O at 1.68 Å and SrO at 2.07 Å beneath it as cut"}, "method": {"name": "r²SCAN on a slab, with HSE06 for the band edges that are marked so", "program": "dft", "known_error": "In our tests on ten faces, ionisation energies were on average 0.4 eV off in HSE06 and 0.8 in r²SCAN, and up to 1.1 and 1.7 too low (MgO), and seven faces' affinities 0.3 and 0.4 eV off on average, and up to 0.9 and 1.2; the surface energy is untested."}, "notes": ["The band edges are the crystal's own, and leave out the face's states in the gap.", "The cut isn't flat, but goes round some atoms.", "The cut breaks 31.8 Sr–O (2.56 to 3.05 Å) and 2.7 W–O (2.18 Å) bonds per nm², for the two new faces together.", "The slab is bare and stoichiometric. A learned potential (PET-OMat) chose its cut and starting positions, from which r²SCAN relaxed it, with its middle held. A reconstruction may have been missed.", "The values leave out spin–orbit coupling.", "The remaining notes are on the crystal's structure and ground state.", "The measured crystal that matches it was made under high pressure, and may be only metastable at normal pressure.", "In a wide-gap oxide of Ti, V, Nb, Ta, Mo or W, the gap in r²SCAN is typically 0 to 15% below the measured edge of absorption, by our tests."], "caution": "Some of these results are doubtful; see the notes after them.", "structure": {"cell": {"a": 9.666, "b": 5.586, "c": 13.779, "beta": 103.15}, "sites": [["Sr", "4e", 0, 0.2403, 0.25], ["Sr", "8f", 0.1035, 0.2518, 0.5629], ["W", "8f", 0.1988, 0.2594, 0.844], ["O", "4e", 0, 0.7462, 0.25], ["O", "8f", 0.1163, 0.2059, 0.0906], ["O", "8f", 0.1203, 0.4832, 0.9125], ["O", "8f", 0.1579, 0.0071, 0.406], ["O", "8f", 0.2443, 0.4284, 0.2616]], "relaxed_in": "r²SCAN", "starting_structure": "a measured one from the Crystallography Open Database", "slab": {"atoms": 140, "thickness_A": 24.0, "surface_cell": {"a": 5.58, "b": 13.78, "gamma": 78.6}}}, "values": {"surface_energy_J_per_m2": 0.88, "ionisation_energy_eV": 6.66, "electron_affinity_eV": 3.34, "ionisation_energy_hse06_eV": 7.44, "electron_affinity_hse06_eV": 3.12, "gap_at_face_eV": 3.18, "filled_surface_states_above_valence_top_eV": 0.14, "tensile_surface_stress_averaged_over_directions_N_per_m": 0.3, "outer_atoms_move_out_from_slab_middle_A": {"O": 0.31}}, "ground_state": {"method": "r²SCAN", "program": "dft", "energy_above_hull_meV_per_atom": 17, "magnetic_order": "none"}, "notes_on_the_results": {"notes": ["Relaxing moves O atoms by up to 1.3 Å, so the values are of a face that has rearranged, and may no longer end as it was cut.", "The surface energy isn't converged with thickness: a thinner slab gives 0.99 J/m².", "The gap at the face isn't converged with thickness: a thinner slab's is at most 2.83 eV.", "Another cut of this face, which the learned potential puts about as low or lower, wasn't calculated to the end or failed a check."]}, "run_times": {"this_property": ["The learned potential PET-OMat, first guess at the structure, which DFT may not use (28 atoms): 8 s on 4 vCPUs (AMD EPYC).", "The learned potential PET-OMat, screening and relaxations of candidate slabs, 4 runs (at most 128 atoms): from 59 s (1 face) to 13 min (16 faces) on 16 vCPUs (Intel Xeon), summing to 19 min.", "r²SCAN relaxation in a fixed cell, 10 runs (cell with vacuum): from 75 s (28 atoms, 9 k-points, 10 steps) to 48 min (140 atoms, 6 k-points, 22 steps) on 16 vCPUs (AMD EPYC), summing to 2.4 h.", "r²SCAN single point, 13 runs (cell with vacuum): from 9 s (28 atoms, 16 k-points) to 4.6 min (140 atoms, 8 k-points) on 16 vCPUs (AMD EPYC), summing to 26 min.", "r²SCAN single point, 4 runs (28 atoms): from 18 s (32 k-points) to 28 s (40 k-points) on 4 vCPUs (AMD EPYC), summing to 83 s.", "r²SCAN single point with band energies, 5 runs (cell with vacuum): from 58 s (56 atoms, 16 k-points, bands at 38 k-points) to 16 min (140 atoms, 8 k-points, bands at 22 k-points) on 16 vCPUs (AMD EPYC), summing to 54 min.", "r²SCAN single point with band energies, 2 runs (28 atoms, bands at 1 k-point): 12 s (15 k-points) and 18 s (30 k-points) on 4 vCPUs (AMD EPYC).", "HSE06 single point with band energies (28 atoms, 15 k-points, bands at 5 k-points): 3.3 min on 16 vCPUs (Intel Xeon).", "HSE06 single point (28 atoms, 9 k-points, cell with vacuum): 3.5 min on 16 vCPUs (AMD EPYC).", "HSE06 single point, 3 runs (3 k-points, cell with vacuum): from 13 min (84 atoms) to 2.5 h (112 atoms) on 32 vCPUs, summing to 3.4 h.", "Together these used 173 vCPU-hours.", "These runs were for 5 cuts of its faces together."]}}